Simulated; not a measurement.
{"formula": "ScZrRuAl", "space_group": "P4mm", "property": "optical response and colour of a metal", "method": {"name": "r²SCAN", "program": "dft", "known_error": "In our tests on 21 metals, its reflectance near 633 nm missed the measured one by 4 percentage points in the median, but by 19 to 28 in copper, TiN and AuAl₂, and in an earlier test by 38 in VN."}, "notes": ["The spectrum is that of independent particles, without local fields or spin–orbit coupling. The free electrons' damping isn't calculated, but taken as 0.1 eV. The transitions between bands are smeared by 0.1 eV, and their lifetimes, which would smooth peaks and dips, are left out.", "A reflectance is a flat surface's at normal incidence, and the colour is that of its mirror reflection in daylight. They and ε are means over polarisations. The film is free-standing and has that mean ε, and the sunlight is AM1.5G. The sphere is far smaller than the wavelength, and a value for a range is a mean over photon energy.", "The lowest plasmon is taken as the first energy at which ε₁ rises through zero with an ε₂ under 2, or under 5 if that zero is sharp. The strongest peak of energy loss can lie far higher. Over 8 eV ε₁ often grazes zero, so the plasmon can be many eV wide, and another zero could have counted. Its energy hasn't been tested against measurement."], "structure": {"cell": {"a": 3.275, "c": 6.723}, "sites": [["Sc", "1a", 0, 0, 0], ["Zr", "1a", 0, 0, 0.4652], ["Ru", "1b", 0.5, 0.5, 0.229], ["Al", "1b", 0.5, 0.5, 0.7334]], "relaxed_in": "r²SCAN", "starting_structure": "a calculated one from the Alexandria database"}, "values": {"unscreened_plasma_energy_of_free_electrons_eV": 1.8, "least_unscreened_plasma_energy_over_polarisations_eV": 1.73, "polarisation_of_plasmon_and_onset": "along c", "lowest_plasmon_eV": 13.8, "interband_onset_eV": null, "reflectance_percent": {"450 nm": 55, "550 nm": 58, "633 nm": 56, "650 nm": 56}, "permittivity_at_633_nm": {"ε1": 11, "ε2": 30}, "interband_ε2": {"0.5 eV": 16, "0.75 eV": 32, "1 eV": 36, "1.25 eV": 36, "1.5 eV": 33, "2 eV": 30, "3 eV": 19, "5 eV": 9.4}, "colour_CIELAB": {"L*": 81, "a*": -2, "b*": 2, "C*": 3}, "sunlight_absorbed_by_an_opaque_piece_percent": 43, "daylight_through_a_10_nm_film_percent": 14, "width_of_hyperbolic_range_eV": 0.0, "absorption_of_a_small_sphere_in_water_um2_per_um3": {"400 to 700 nm": 10, "700 to 1350 nm": 3.1}, "mean_interband_ε2_from_800_to_2500_nm": 32}, "ground_state": {"method": "r²SCAN", "program": "dft", "energy_above_hull_meV_per_atom": 28, "magnetic_order": "none"}, "notes_on_the_results": {"notes": ["The free electrons' plasma energy is 1.80 eV (1.7 across c and 1.9 along c). The plasmon is given for light polarised along c, where the crystal conducts best. That polarisation's ε₁ first rises through zero at 0.27 eV, but with an ε₂ of 26 that is too damped to count as a plasmon. The lowest zero that is sharp, or has little loss, is the plasmon at 13.80 eV.", "Up to 8 eV, the mean ε₂ of the transitions between bands has a local peak of 36 at 1.0 eV. For light polarised along c, the ε₂ of the transitions between bands is already over 1 at 0.3 eV, the lowest energy that is looked at, so no onset is given. A clear window, in which it stays under 1 just above the plasmon, is looked for only where the plasmon lies under 5 eV.", "The absorption of a small sphere of it in water has no strong, clear peak between 0.5 and 5 eV, but rises to 54 μm² per μm³ by 5 eV. The sphere's plasmon needs ε₁ near −3.5 and a small ε₂.", "From 2.80 eV to 3.24 eV, ε₁ is negative for one polarisation and positive for another, and that is the widest of several such stretches. But to count as hyperbolic it has to be larger in size than ε₂ in both, and no such range is 0.05 eV wide. Within that stretch it comes nearest at 2.97 eV, where ε is −2.5 + 21i across c and 2.0 + 17i along c."]}, "run_times": {"this_property": ["r²SCAN single point with independent-particle optics (4 atoms, 784 k-points, 196-point k-mesh for the optics, 59 bands, k·p interpolation between the k-points): 32 s on 4 vCPUs (AMD EPYC)."]}}